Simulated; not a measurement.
{"formula": "LiTi2O4", "space_group": "Fd-3m", "property": "relaxed structure and ground state", "method": {"name": "rev-vdW-DF2", "program": "VASP 6.6.1", "in_general": "The crystal is relaxed with density functional theory in VASP, a plane-wave PAW code, using rev-vdW-DF2, a nonlocal van der Waals functional, with spin. DFT starts from a learned potential's guess (PET-MAD or PET-OMat) where that lies near the starting structure, and from the starting structure too where the guess goes far. A few collinear magnetic orders are tried wherever a moment survives, and the relaxation keeps the starting symmetry unless such an order lowers it. All this is at 0 K, for perfectly ordered crystals, without zero-point energy, spin–orbit coupling or a Hubbard U. VASP gives the energies, forces and stresses, and our own optimiser moves the atoms and the cell, with the stress corrected for the finite cutoff."}, "structure": {"origin_choice": 2, "cell": {"a": 8.392}, "sites": [["Li", "8a", 0.125, 0.125, 0.125], ["Ti", "16d", 0.5, 0.5, 0.5], ["O", "32e", 0.2621, 0.2621, 0.2621]], "relaxed_in": "rev-vdW-DF2", "starting_structure": "a measured one from the Crystallography Open Database", "before_relaxation": {"space_group": "Fd-3m", "origin_choice": 2, "cell": {"a": 8.391}, "sites": [["Li", "8a", 0.125, 0.125, 0.125], ["Ti", "16d", 0.5, 0.5, 0.5], ["O", "32e", 0.265, 0.265, 0.265]]}}, "values": {"volume_Å3_per_atom": 10.55, "density_g_per_cm3": 3.75, "formation_energy_eV_per_atom": -3.031, "band_gap_eV": 0.0, "magnetic_order": "none"}, "measured": ["Measured at an unlisted temperature: a = 8.391 Å (Deschanvres et al., Materials Research Bulletin, 1971; COD 1001100). The relaxed volume is the same. In the measured cell, the relaxed fractional coordinates put every atom within 0.05 Å of its measured place."], "notes_on_the_results": {"notes": ["Relaxed LiTi₂O₄: space group Fd-3m, 14 atoms in the primitive cell, 10.55 Å³ per atom, 3.75 g/cm³", "Neighbours: Li has 4 O at 1.99 Å [LiO₄ tetrahedron]. Ti has 6 O at 2.00 Å [TiO₆ octahedron, angles 84 to 96°]. O has 1 Li at 1.99 Å and 3 Ti at 2.00 Å. The shortest Ti–Ti distance is 2.97 Å, Li–Ti 3.48 Å and Li–Li 3.63 Å.", "Formation energy: −3.031 eV per atom, from bcc Li (space group Im-3m), ω-Ti (space group P6/mmm; rev-vdW-DF2 puts this form 11 meV per atom lower than hcp Ti) and O₂ molecules.", "Magnetism: no moments. No lower state came from starting with parallel or opposed spins.", "Band gap (rev-vdW-DF2): none, so it is a metal. The density of states at the Fermi level, averaged over about 0.1 eV, is 0.44 per eV per atom."]}, "run_times": {"this_calculation": ["VASP, rev-vdW-DF2 single point, 6 runs (14 atoms): from 35 s (128 k-points, light settings) to 1.8 min (3×3×3 k-mesh, spin-polarised, light settings) on 16 vCPUs, summing to 7.0 min.", "VASP, rev-vdW-DF2 single point, 2 runs (28 atoms, 64 k-points, spin-polarised, light settings): 1.9 to 2.4 min each on 32 vCPUs.", "The learned potential PET-OMat, finite-difference Hessian to precondition DFT's relaxation (14 atoms): 9 s on 4 vCPUs (AMD EPYC).", "VASP, rev-vdW-DF2 relaxation (14 atoms, 5×5×5 k-mesh, 3 steps): 2.2 min on 16 vCPUs (Intel Xeon).", "VASP, rev-vdW-DF2 single point with band energies (14 atoms, 7×7×7 k-mesh, bands at 47 k-points): 2.5 min on 16 vCPUs (AMD EPYC).", "Together these used 5.4 vCPU-hours."]}}